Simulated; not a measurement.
{"formula": "Tl2ZrCl6", "space_group": "Fm-3m", "property": "Bader charges", "method": {"name": "r²SCAN+rVV10, with Bader's analysis of the density", "program": "our DFT code", "known_error": "In our tests on over 100 crystals, our DFT code's and VASP's mean charges of an element differed by 0.01 e in the median, and by about 0.3 e at most, in perchlorates, where our DFT code's match a calculation with all the electrons."}, "notes": ["A Bader charge is not an oxidation state: in a salt it's usually smaller, and in an alloy it also counts how the atoms share the space.", "Our own script averages the atoms' charges, and gives any maximum of the density on a bond between two like atoms of a non-metal or metalloid to those atoms.", "The values leave out spin–orbit coupling.", "The remaining notes are on the crystal's structure and ground state.", "The gap of a halide in r²SCAN+rVV10 is typically 25 to 35% too narrow, by our tests."], "values": {"mean_charges_e": {"Tl": 0.81, "Zr": 2.44, "Cl": -0.68}, "mean_basin_volumes_Å3": {"Tl": 30.6, "Zr": 11.4, "Cl": 28.6}}, "structure": {"cell": {"a": 9.92}, "sites": [["Tl", "8c", 0.25, 0.25, 0.25], ["Zr", "4a", 0, 0, 0], ["Cl", "24e", 0.2483, 0, 0]], "relaxed_in": "r²SCAN+rVV10", "starting_structure": "a calculated one, made by putting other elements into a structure from the Materials Project or the Crystallography Open Database and relaxing it with the learned potential PET-OMat"}, "ground_state": {"method": "r²SCAN+rVV10", "program": "our DFT code", "energy_above_hull_meV_per_atom": 0, "magnetic_order": "none"}, "run_times": {"this_property": ["Our DFT code, r²SCAN+rVV10 single point with Bader charges (9 atoms, 6×6×6 k-mesh): 17 s on 4 vCPUs (Intel Xeon)."]}}